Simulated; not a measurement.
{"formula": "C2H8N10O2", "space_group": "P2_1/c", "property": "refractive index and optical absorption", "method": {"name": "r²SCAN+rVV10 by independent particles, moved to HSE06's gap, without excitons, local fields, phonons or spin–orbit coupling", "program": "dft", "known_error": "In our tests on three crystals of molecules or rare-gas atoms the refractive index was 6 to 9% too high, partly because their relaxed cells are denser than the measured ones."}, "notes": ["Local fields, which are strong in a molecule or a molecular ion, would lower the index most along its bonds, and can halve the birefringence, though they hardly changed a carbonate's.", "The onsets rest on HSE06's gap, which is too narrow in such crystals, and leave out excitons, which lower a real edge and so take back much of that error, or reverse it. In our two tests, that gap lay 0.3 and 0.4 eV above the measured edge of absorption.", "Coordinates of k are in the reciprocal axes of the conventional cell.", "The remaining notes are on the crystal's structure and ground state.", "In a crystal of molecules, the gap in r²SCAN+rVV10 was typically 35 to 45% narrower than by G₀W₀ in our tests."], "structure": {"cell": {"a": 3.503, "b": 14.344, "c": 7.383, "beta": 101.38}, "sites": [["C", "4e", 0.0242, 0.0283, 0.4236], ["H", "4e", 0.2521, 0.1811, 0.7472], ["H", "4e", 0.3773, 0.7181, 0.5838], ["H", "4e", 0.3588, 0.6123, 0.6906], ["H", "4e", 0.3414, 0.1279, 0.9564], ["O", "4e", 0.1415, 0.6775, 0.968], ["N", "4e", -0.037, 0.1216, 0.4134], ["N", "4e", 0.034, 0.1515, 0.2519], ["N", "4e", 0.1301, 0.0012, 0.2673], ["N", "4e", 0.1326, 0.0782, 0.1662], ["N", "4e", 0.4655, 0.1606, 0.8576]], "relaxed_in": "r²SCAN+rVV10", "starting_structure": "a calculated one from the Materials Cloud three-dimensional crystals database, as copied in the data set Massive Atomic Diversity"}, "values": {"refractive_index_at_long_wavelengths": 1.8, "electronic_permittivity": 3.26, "refractive_index_at_589_nm": 1.85, "refractive_index_at_589_nm_by_polarisation": {"at 26° from a": 1.53, "at 15° from c": 1.99, "along b": 2.0}, "birefringence_at_long_wavelengths": 0.424, "birefringence_at_589_nm": 0.473, "abbe_number": 22, "onset_of_direct_absorption_at_1_per_μm_eV": 4.58, "onset_above_band_gap_eV": 0.29, "onset_of_direct_absorption_at_10_per_μm_eV": 4.58, "direct_absorption_at_589_nm_per_μm": 0, "efficiency_of_an_ideal_solar_cell_0.5_μm_thick_by_direct_absorption_percent": 0.0}, "ground_state": {"method": "r²SCAN+rVV10", "program": "dft", "energy_above_hull_meV_per_atom": 330, "magnetic_order": "none"}, "notes_on_the_results": {"notes": ["Every transition is moved up by 0.94 eV, which makes the least direct gap 4.58 eV, as in HSE06. The band gap in HSE06 is 4.29 eV, and without phonons nothing is absorbed between the two.", "The transition across r²SCAN+rVV10's least direct gap, at the zone-boundary point k = (0.5, 0, 0), is allowed: its Kane energy 2|p|²/m is 1.23 eV, as a mean over polarisations. That is summed over the 2 transitions within about 0.03 eV of the lowest. Another strong transition lies only 0.07 eV higher, and isn't counted.", "The polarisations' onsets lie close together: their spread, from where one reaches 1 per μm to where all do, is 0.02 eV.", "Up to 12 eV, the mean ε₂, smoothed by 0.1 eV, has 6 peaks, of which the lowest in energy and the most prominent are 7.3 at 4.7 eV, 2.9 at 5.6 eV, 3.5 at 6.0 eV and 2.6 at 8.6 eV."]}, "run_times": {"this_property": ["HSE06 single point with band energies (44 atoms, 20 k-points, bands at 7 k-points): 41 s on 16 vCPUs (Intel Xeon).", "r²SCAN+rVV10 single point with independent-particle optics (44 atoms, 56 k-points, 174 bands, k·p interpolation between the k-points): 46 s on 16 vCPUs (Intel Xeon).", "r²SCAN+rVV10 single point with independent-particle optics (44 atoms, 56 k-points, 1 k-point for the optics, 63 empty bands): 39 s on 16 vCPUs (Intel Xeon).", "Together these used 34 vCPU-minutes."]}}